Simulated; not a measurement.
{"formula": "HfPtGe", "space_group": "Pnma", "property": "Seebeck coefficient against doping and temperature", "of": {"carriers": "electrons"}, "method": {"name": "Boltzmann equation at a constant relaxation time, on r²SCAN's bands with spin–orbit coupling", "program": "The DFT code and BoltzTraP2 26.3.1", "known_error": "In our tests on six undoped semimetals at 300 K, it had the wrong sign in four, and missed the measured coefficients by 9 to 177 μV/K. In later tests with the DFT code on ScAs and WSi₂, whose bands overlap by over 1 eV, it had the right signs, and missed their small coefficients by up to 7 μV/K. Our only test on a doped crystal whose bands overlap by over 0.1 eV in r²SCAN was Cu₃SbSe₄, which is really a semiconductor, and there it missed measured coefficients by up to 340 μV/K."}, "notes": ["BoltzTraP2 interpolated the bands from 665 k-points that symmetry leaves distinct, and misses further points near the edges by about 2 meV.", "Each mass is that of one parabolic band with as many electrons and the same conductivity or Seebeck coefficient. Those are of the electrons alone, and count the undoped crystal's own among them.", "The values without an axis are for grains of all orientations side by side.", "While one sign of carrier conducts, the coefficient depends on how the relaxation time changes with energy, and not on its length. The second set of values has scattering in proportion to the density of states, which in doped crystals missed measurements by more, nearly always falling short, and sometimes had the wrong sign. Among undoped semimetals it had the measured sign in CoSi, NbP, NbAs, TaAs and ScAs, but on r²SCAN's bands not in Fe₂VAl.", "Doping only moves the Fermi level in the static crystal's bands, which is crude at 10²¹ per cm³. Phonon drag and polarons are left out, and whether the crystal can be so doped or so heated isn't calculated.", "The remaining notes are on the crystal's structure and ground state.", "A real form can lie above another if it is made at high pressure or temperature. DFT can also misrank two forms, as r²SCAN puts rutile above anatase, and hcp Co above bcc."], "caution": "Some of these results are doubtful; see the notes after them.", "values": {"net_doping_per_cm3": [1e+18, 1e+19, 1e+20, 1e+21], "seebeck_coefficient_microvolt_per_K": {"300 K": [-18, -21, -40, -23], "600 K": [-18, -20, -42, -54], "900 K": [-23, -25, -38, -77]}, "seebeck_coefficient_with_scattering_by_density_of_states_microvolt_per_K": {"300 K": [-16, -16, -16, 3], "600 K": [-33, -33, -31, 6], "900 K": [-38, -38, -35, 0]}, "seebeck_coefficient_by_axis_microvolt_per_K": {"a": {"300 K": [24, 23, 11, -34], "600 K": [50, 48, 29, -68], "900 K": [46, 44, 30, -78]}, "b": {"300 K": [-40, -41, -48, -22], "600 K": [-49, -50, -62, -46], "900 K": [-47, -48, -57, -65]}, "c": {"300 K": [-34, -41, -81, -21], "600 K": [-34, -37, -68, -59], "900 K": [-46, -47, -63, -94]}}, "conductivity_over_relaxation_time_1e18_per_ohm_m_s": {"300 K": [13, 13, 15, 49], "600 K": [18, 18, 19, 46], "900 K": [24, 24, 25, 43]}, "conductivity_over_relaxation_time_by_axis_1e18_per_ohm_m_s": {"a": {"300 K": [13, 12, 12, 23], "600 K": [15, 15, 14, 22], "900 K": [18, 18, 18, 23]}, "b": {"300 K": [19, 20, 25, 75], "600 K": [26, 26, 29, 70], "900 K": [34, 34, 36, 64]}, "c": {"300 K": [7.0, 7.2, 10, 48], "600 K": [13, 13, 15, 45], "900 K": [21, 21, 22, 43]}}, "undoped_seebeck_coefficient_microvolt_per_K": {"300 K": -18, "600 K": -18, "900 K": -23}, "undoped_seebeck_coefficient_with_scattering_by_density_of_states_microvolt_per_K": {"300 K": -16, "600 K": -33, "900 K": -38}, "undoped_seebeck_coefficient_by_axis_microvolt_per_K": {"a": {"300 K": 24, "600 K": 50, "900 K": 46}, "b": {"300 K": -40, "600 K": -48, "900 K": -47}, "c": {"300 K": -33, "600 K": -33, "900 K": -45}}, "undoped_conductivity_over_relaxation_time_1e18_per_ohm_m_s": {"300 K": 13, "600 K": 18, "900 K": 24}, "undoped_conductivity_over_relaxation_time_by_axis_1e18_per_ohm_m_s": {"a": {"300 K": 13, "600 K": 15, "900 K": 18}, "b": {"300 K": 19, "600 K": 26, "900 K": 34}, "c": {"300 K": 7.0, "600 K": 13, "900 K": 21}}, "undoped_carriers_of_each_sign_per_cm3": {"300 K": 6.7e+19, "600 K": 1.3e+20, "900 K": 2.6e+20}, "fermi_level_above_the_conduction_band_bottom_eV": {"300 K": [0.07, 0.07, 0.11, 0.33], "600 K": [0.08, 0.08, 0.11, 0.31], "900 K": [0.1, 0.1, 0.12, 0.27]}, "conductivity_mass_in_electron_masses": {"300 K": [0.3, 0.31, 0.33, 0.58], "600 K": [0.38, 0.38, 0.4, 0.62], "900 K": [0.49, 0.49, 0.5, 0.7]}, "seebeck_mass_in_electron_masses": {"300 K": [0.79, 0.79, 0.84, 0.78], "600 K": [0.87, 0.87, 0.88, 0.97], "900 K": [0.96, 0.96, 0.97, 1.1]}, "highest_power_factor_over_relaxation_time_1e10_W_per_m_K2_s": {"300 K": 4.9, "600 K": 14, "900 K": 25}, "doping_at_that_power_factor_per_cm3": {"300 K": 3e+20, "600 K": 7e+20, "900 K": 1e+21}, "seebeck_coefficient_at_that_power_factor_microvolt_per_K": {"300 K": -44, "600 K": -60, "900 K": -77}, "overlap_of_these_bands_eV": 0.22}, "structure": {"cell": {"a": 6.632, "b": 3.964, "c": 7.665}, "sites": [["Hf", "4c", 0.0288, 0.25, 0.183], ["Pt", "4c", 0.1438, 0.25, 0.5651], ["Ge", "4c", 0.2507, 0.25, 0.8789]], "relaxed_in": "r²SCAN", "starting_structure": "a calculated one from the Materials Project"}, "ground_state": {"method": "r²SCAN", "program": "dft", "energy_above_hull_meV_per_atom": 108, "magnetic_order": "none"}, "notes_on_the_results": {"notes": ["The undoped crystal's own electrons and holes change the coefficient by 10 μV/K or more up to 10²⁰ per cm³ at 300 K, up to 10²⁰ at 600 K and up to 10²¹ at 900 K, and the second set's often at heavier doping and lower temperature too. Those values hang on the overlap, and on giving electrons and holes the same relaxation time. HSE06 gives these bands no gap.", "The bands have an overlap of 0.22 eV, against an overlap of 0.30 eV without spin–orbit coupling. A narrow gap or an overlap can change much with the method, and these results with it.", "Within 0.3 eV of their bottom, the conduction bands have minima at a point near k = (0.38, 0, 0.4) (4 valleys), at the zone-boundary point k = (0.5, 0, 0.5) (one valley, 0.04 eV higher) and at a point near k = (0, 0, 0.35) (2 valleys, 0.12 eV higher). Here k is in the reciprocal axes of the conventional cell. Valleys with a barrier of under 15 meV between them count as one.", "If the real crystal has a gap, even HSE06 may leave it too narrow or closed, since the structure was relaxed without one, which can move the bonds that set it.", "The undoped values hang on the overlap, and the coefficient above all on the assumption that electrons and holes have the same relaxation time.", "The highest power factor is sought among the dopings of 10¹⁷ to 10²¹ per cm³ that give the coefficient the carriers' own sign, and leave the Fermi level within 0.5 eV of the overlap. At 900 K it is still rising at one of those limits. At 300, 600 and 900 K its coefficient is under 100 μV/K in size, so the carriers' own conduction of heat would leave a poor thermoelectric.", "The remaining notes are on the crystal's structure and ground state.", "The crystal lies 108 meV per atom above another structure of this formula, one built by analogy with a form of TiPtGe, in space group F-43m."]}, "run_times": {"this_property": ["r²SCAN+SOC single point with band energies, 6 runs (12 atoms, 270 k-points): from 35 s (bands at 45 k-points) to 71 s (bands at 126 k-points) on 16 vCPUs (AMD EPYC), summing to 5.7 min.", "BoltzTraP2, band interpolation and Boltzmann transport (12 atoms, 10 bands, 665 irreducible k-points): 24 s on 4 vCPUs (Intel Xeon).", "BoltzTraP2, band interpolation and search for valleys (12 atoms, 10 bands, 665 irreducible k-points): 21 s on 4 vCPUs (Intel Xeon).", "Together these used 94 vCPU-minutes."]}}